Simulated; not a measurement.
{"material": "amorphous SiO₂/largely crystalline HfO₂ with an oxide layer of 75% Rb and 25% Ta", "family": "dipole layers between amorphous silica and largely crystalline hafnia", "design": {"dopant": "Ta", "codopant": "Rb", "share": 75}, "added_cations_1e14_per_cm2": {"Rb": 5.44, "Ta": 1.81}, "method": "Learned potentials made this structure. NEP89 quenched the two films, and PET-MAD relaxed them, and then, with every mass set to 25 u, melted the middle of the stack at 5000 K, held it at 3200 K for 4.5 ps, cooled it to 1400 K in 9 ps and then to 100 K, and relaxed it. r²SCAN at 500 eV (PAW, Γ point, dipole correction) then relaxed it for up to 12 steps, towards 0.12 eV/Å. Atoms tagged 0 stayed where the potentials put them, and those tagged 2 moved as one body. The undoped stacks' and crystalline oxides' values were calculated beforehand in the DFT code, with the same PAW files. A threshold shift is the vacuum step of a blank, which is the same stack with a layer of HfO₂, less this stack's.", "check_against_measurements": "This method missed its check: for six elements, differences between mean shifts were 0.32 V off, where 0.25 was allowed and predicting no change gives 0.44. That supports a large change's direction, and not its size. The other quantities are unchecked. No measured shift was compared for Rb.", "limits": "There is no silicon channel, gate metal or fixed charge, and the layer was put at the interface by hand. The potentials have no explicit long-range electrostatics. PET-MAD's energies favour large dipoles more than r²SCAN's do, so it probably exaggerates differences between layers. The slab's free faces can set its gap. The melt's height is fixed by an assumed volume for each oxide, which the added thickness mostly repeats.", "note": "This is one small glass. Its step scatters from glass to glass by 0.6 to 1.2 V, depending on the layer, so only the mean of many is a prediction. A state's shares are as the DFT code divides it among the atoms, and another division would give other shares.", "zero_of_the_shifts": "The blank only adds HfO₂ to HfO₂, which should shift nothing, yet its vacuum step lies 0.26 ± 0.05 V from that of the stack with no layer, for an unknown cause. So the zero of these shifts is unsure by about that much, and those from the blank were mostly more negative than the measured ones.", "threshold_shift_of_all_cells_V": {"mean": -1.514, "standard_error": 0.102, "cells": 122, "mean_from_the_stack_with_no_layer": -1.242}, "r2SCAN": {"vacuum_step_hafnia_less_silica_eV": -1.238, "slab_gap_eV": 3.679, "highest_filled_state_shares": {"O": 0.94, "Si": 0.04, "Hf": 0.0, "Rb": 0.01, "Ta": 0.0}, "lowest_empty_state_shares": {"O": 0.4, "Si": 0.0, "Hf": 0.6, "Rb": 0.0, "Ta": 0.0}, "threshold_shift_V": 0.231, "largest_force_left_eV_per_angstrom": 0.09, "dopants": {"Rb": {"effective_coordination_number": 5.03, "oxygen_bond_angstrom": 2.897, "share_of_its_oxygens_on_Si": 0.42, "share_of_its_oxygens_on_Hf": 0.5}, "Ta": {"effective_coordination_number": 4.64, "oxygen_bond_angstrom": 1.922, "share_of_its_oxygens_on_Si": 0.1, "share_of_its_oxygens_on_Hf": 0.7}}, "Si_O_Si_bridges": 46, "oxygens_on_one_Si": 4, "O_O_bonds": 0}, "structure_from_the_learned_potentials": {"cell_angstrom": [10.5, 10.5, 30.0], "elements": "O Si O Si O O O O O O Si O Si O O O O Si O Si O O O Si O O Si O O O O Si Si Si O O Si O Si O O O O O O O Si Si Si O Si O Si Si O Si O O O O Si O Si Si O O O O O O Si O O Hf O O Hf Hf Hf Hf O Hf O O Hf O Hf Hf Hf Hf O Hf O O O Hf O O Hf Hf O O O O O O O O O O O Hf Hf O O O O O Hf O Hf Hf O Hf Hf O O O Hf O O O O O O O Hf O O O O O O O Rb Ta O O O Rb Rb Rb O O Ta Rb O O O Rb", "tags": "0111001110100100101001000110011000001110001100011101000001111011111110112112122221121222211112211221122221221212112122212112111222211211111212111111111111111111", "positions_angstrom": [[3.092, 1.121, 7.828], [0.404, 8.61, 11.598], [5.275, 5.998, 10.082], [6.261, 10.441, 10.626], [2.183, 6.984, 6.036], [3.866, 6.94, 8.077], [1.532, 2.114, 9.921], [10.329, 8.146, 10.154], [2.742, 0.853, 11.934], [9.058, 6.115, 8.746], [3.018, 10.023, 11.034], [5.565, 9.463, 7.669], [1.804, 0.98, 8.793], [0.126, 5.609, 10.656], [3.583, 2.873, 6.014], [0.832, 9.074, 6.675], [9.015, 1.449, 10.576], [8.568, 6.41, 7.235], [2.234, 10.147, 9.62], [7.041, 9.083, 8.231], [3.903, 4.361, 8.31], [10.473, 7.395, 12.621], [1.005, 6.893, 8.348], [4.42, 4.039, 6.796], [9.868, 6.897, 6.346], [5.346, 7.861, 12.197], [8.84, 0.564, 11.932], [9.535, 0.22, 5.667], [8.294, 2.97, 8.296], [0.722, 2.375, 12.517], [4.66, 10.161, 10.853], [8.001, 0.454, 6.2], [0.483, 0.132, 6.402], [3.167, 1.306, 6.222], [6.786, 10.088, 5.462], [8.024, 4.979, 6.612], [2.892, 5.011, 11.787], [6.94, 5.802, 12.092], [7.761, 4.39, 12.267], [7.524, 7.674, 7.477], [7.779, 2.079, 6.021], [0.487, 0.898, 7.848], [6.938, 9.176, 9.829], [9.284, 4.958, 12.751], [7.997, 10.326, 7.729], [5.934, 3.531, 7.003], [3.774, 6.914, 6.432], [7.891, 2.403, 9.82], [1.937, 2.193, 11.492], [2.039, 8.862, 11.718], [7.532, 3.424, 6.945], [4.285, 5.45, 12.472], [3.947, 5.738, 9.184], [5.308, 9.598, 6.072], [4.627, 8.132, 5.721], [0.841, 7.464, 6.824], [4.285, 0.281, 5.655], [6.543, 1.397, 9.87], [7.256, 0.044, 11.963], [9.961, 9.878, 11.941], [0.084, 1.771, 13.905], [4.343, 5.45, 5.968], [10.384, 6.666, 9.481], [5.456, 6.387, 11.694], [7.766, 3.703, 10.766], [1.59, 5.318, 12.699], [2.991, 3.397, 11.645], [2.762, 5.671, 10.3], [1.024, 0.595, 14.531], [1.712, 0.873, 5.59], [0.087, 5.78, 12.277], [7.16, 3.481, 13.384], [3.709, 3.11, 22.532], [2.067, 0.26, 16.199], [7.693, 3.426, 18.639], [8.91, 8.357, 24.486], [1.674, 8.456, 18.938], [10.207, 3.106, 24.114], [2.295, 8.358, 23.014], [4.959, 3.106, 24.116], [6.43, 10.106, 22.724], [3.661, 3.291, 16.972], [8.13, 8.291, 20.843], [8.959, 6.605, 22.528], [8.886, 10.241, 20.354], [8.91, 1.359, 24.486], [10.206, 6.605, 24.114], [10.208, 10.105, 24.115], [7.544, 1.356, 23.011], [1.308, 5.076, 18.994], [5.29, 8.707, 20.016], [3.846, 2.986, 20.419], [4.87, 2.958, 18.652], [8.959, 10.105, 22.529], [3.661, 8.359, 24.49], [6.08, 4.586, 18.684], [5.32, 4.442, 16.758], [3.66, 4.863, 24.49], [2.294, 4.859, 23.015], [3.996, 6.542, 20.386], [7.964, 6.65, 18.648], [0.851, 4.856, 24.536], [3.66, 1.359, 24.489], [8.91, 4.858, 24.487], [1.182, 6.608, 22.725], [10.312, 2.944, 14.976], [8.96, 3.106, 22.528], [6.103, 8.355, 24.534], [9.994, 1.655, 19.907], [6.432, 3.106, 22.726], [0.443, 5.83, 15.109], [4.958, 10.105, 24.115], [1.275, 1.203, 19.249], [0.261, 9.769, 19.627], [6.102, 1.356, 24.537], [2.734, 6.702, 18.855], [1.181, 3.106, 22.727], [1.181, 10.108, 22.726], [7.545, 4.856, 23.011], [7.762, 1.35, 20.923], [2.294, 1.358, 23.015], [9.048, 6.419, 20.358], [1.721, 8.895, 16.934], [7.544, 8.357, 23.011], [4.041, 10.187, 20.512], [2.508, 4.962, 20.8], [4.996, 1.345, 20.601], [3.709, 10.107, 22.531], [4.958, 6.605, 24.114], [6.43, 6.606, 22.724], [3.71, 6.609, 22.53], [7.7, 4.936, 20.88], [0.93, 1.293, 17.298], [0.852, 8.356, 24.538], [2.57, 3.434, 15.226], [2.438, 1.346, 20.946], [8.702, 3.155, 20.327], [10.494, 4.398, 17.536], [10.178, 4.619, 20.237], [0.852, 1.356, 24.538], [5.001, 4.702, 20.473], [6.102, 4.855, 24.536], [5.413, 6.536, 18.867], [2.318, 3.017, 18.934], [3.926, 6.866, 15.816], [0.933, 4.29, 15.872], [2.398, 4.889, 17.198], [3.764, 1.293, 16.379], [9.121, 1.219, 13.39], [9.665, 7.746, 16.516], [6.571, 1.064, 17.234], [4.793, 2.363, 13.528], [0.228, 6.96, 19.238], [2.688, 8.362, 20.842], [6.688, 8.13, 18.706], [8.029, 4.396, 15.7], [6.275, 8.425, 16.993], [2.821, 10.263, 18.886], [7.832, 9.748, 18.752], [7.63, 8.159, 13.425]]}, "structure_after_r2SCAN": {"cell_angstrom": [10.5, 10.5, 30.0], "elements": "O Si O Si O O O O O O Si O Si O O O O Si O Si O O O Si O O Si O O O O Si Si Si O O Si O Si O O O O O O O Si Si Si O Si O Si Si O Si O O O O Si O Si Si O O O O O O Si O O Hf O O Hf Hf Hf Hf O Hf O O Hf O Hf Hf Hf Hf O Hf O O O Hf O O Hf Hf O O O O O O O O O O O Hf Hf O O O O O Hf O Hf Hf O Hf Hf O O O Hf O O O O O O O Hf O O O O O O O Rb Ta O O O Rb Rb Rb O O Ta Rb O O O Rb", "tags": "0111001110100100101001000110011000001110001100011101000001111011111110112112122221121222211112211221122221221212112122212112111222211211111212111111111111111111", "positions_angstrom": [[3.092, 1.121, 7.828], [0.411, 8.632, 11.579], [5.279, 5.999, 10.071], [6.269, 10.45, 10.628], [2.183, 6.984, 6.036], [3.866, 6.94, 8.077], [1.55, 2.135, 9.897], [10.328, 8.167, 10.138], [2.728, 0.876, 11.92], [9.058, 6.115, 8.746], [3.023, 10.04, 11.035], [5.565, 9.463, 7.669], [1.804, 0.98, 8.793], [0.124, 5.636, 10.663], [3.583, 2.873, 6.014], [0.832, 9.074, 6.675], [9.024, 1.468, 10.568], [8.568, 6.41, 7.235], [2.233, 10.152, 9.622], [7.041, 9.083, 8.231], [3.903, 4.361, 8.31], [10.477, 7.426, 12.601], [1.005, 6.893, 8.348], [4.42, 4.039, 6.796], [9.868, 6.897, 6.346], [5.36, 7.887, 12.158], [8.852, 0.586, 11.922], [9.535, 0.22, 5.667], [8.294, 2.97, 8.296], [0.71, 2.436, 12.46], [4.665, 10.187, 10.864], [8.001, 0.454, 6.2], [0.483, 0.132, 6.402], [3.167, 1.306, 6.222], [6.786, 10.088, 5.462], [8.024, 4.979, 6.612], [2.897, 5.028, 11.784], [6.934, 5.816, 12.072], [7.757, 4.41, 12.246], [7.524, 7.674, 7.477], [7.779, 2.079, 6.021], [0.487, 0.898, 7.848], [6.935, 9.183, 9.827], [9.268, 4.988, 12.731], [7.997, 10.326, 7.729], [5.934, 3.531, 7.003], [3.774, 6.914, 6.432], [7.894, 2.415, 9.819], [1.947, 2.225, 11.465], [2.048, 8.875, 11.719], [7.532, 3.424, 6.945], [4.286, 5.485, 12.458], [3.947, 5.738, 9.184], [5.308, 9.598, 6.072], [4.627, 8.132, 5.721], [0.841, 7.464, 6.824], [4.285, 0.281, 5.655], [6.55, 1.406, 9.871], [7.274, 0.051, 11.957], [9.98, 9.908, 11.925], [0.086, 1.86, 13.86], [4.343, 5.45, 5.968], [10.382, 6.676, 9.48], [5.456, 6.406, 11.676], [7.765, 3.724, 10.746], [1.59, 5.332, 12.682], [3.012, 3.416, 11.633], [2.764, 5.684, 10.296], [1.046, 0.717, 14.505], [1.712, 0.873, 5.59], [0.085, 5.806, 12.288], [7.147, 3.489, 13.352], [3.604, 3.322, 22.467], [2.029, 0.41, 16.208], [7.594, 3.624, 18.574], [8.804, 8.569, 24.422], [1.56, 8.645, 18.893], [10.101, 3.318, 24.05], [2.19, 8.57, 22.949], [4.853, 3.318, 24.051], [6.324, 10.318, 22.659], [3.62, 3.529, 16.878], [8.002, 8.491, 20.777], [8.853, 6.817, 22.464], [8.795, 10.462, 20.295], [8.804, 1.571, 24.421], [10.101, 6.817, 24.049], [10.102, 10.317, 24.05], [7.438, 1.568, 22.946], [1.208, 5.269, 18.917], [5.188, 8.95, 19.966], [3.72, 3.197, 20.352], [4.752, 3.207, 18.596], [8.853, 10.317, 22.464], [3.555, 8.571, 24.425], [5.991, 4.8, 18.666], [5.274, 4.677, 16.708], [3.554, 5.075, 24.426], [2.188, 5.071, 22.95], [3.879, 6.742, 20.334], [7.873, 6.879, 18.575], [0.745, 5.068, 24.472], [3.554, 1.571, 24.424], [8.804, 5.07, 24.422], [1.076, 6.82, 22.661], [10.306, 3.057, 14.902], [8.855, 3.318, 22.463], [5.998, 8.567, 24.47], [9.866, 1.855, 19.802], [6.326, 3.318, 22.661], [0.351, 5.961, 14.957], [4.852, 10.317, 24.051], [1.162, 1.411, 19.177], [0.168, 9.98, 19.594], [5.997, 1.568, 24.472], [2.642, 6.904, 18.785], [1.075, 3.318, 22.662], [1.076, 10.32, 22.662], [7.439, 5.068, 22.946], [7.656, 1.563, 20.859], [2.188, 1.57, 22.95], [8.941, 6.626, 20.286], [1.624, 9.039, 16.891], [7.438, 8.569, 22.946], [3.909, 10.405, 20.444], [2.387, 5.181, 20.742], [4.87, 1.554, 20.507], [3.604, 10.32, 22.466], [4.852, 6.818, 24.05], [6.325, 6.818, 22.659], [3.604, 6.821, 22.466], [7.583, 5.148, 20.796], [0.842, 1.472, 17.223], [0.746, 8.569, 24.474], [2.555, 3.67, 15.12], [2.32, 1.541, 20.879], [8.596, 3.356, 20.259], [10.424, 4.621, 17.421], [10.065, 4.818, 20.141], [0.746, 1.568, 24.474], [4.878, 4.904, 20.439], [5.997, 5.067, 24.472], [5.341, 6.746, 18.873], [2.18, 3.232, 18.893], [3.868, 7.105, 15.787], [0.887, 4.462, 15.767], [2.328, 5.083, 17.123], [3.69, 1.507, 16.35], [9.134, 1.261, 13.371], [9.602, 7.862, 16.438], [6.399, 1.25, 17.296], [4.79, 2.357, 13.523], [0.122, 7.16, 19.184], [2.578, 8.574, 20.776], [6.589, 8.359, 18.683], [7.974, 4.409, 15.691], [6.111, 8.679, 16.993], [2.708, 10.473, 18.789], [7.758, 9.959, 18.699], [7.656, 8.147, 13.376]]}, "run_times": ["melt and quench of 2 cells with the learned potential PET-MAD, 64 runs (160 atoms): 2,483 to 6,581 s each on 4 vCPUs (AMD EPYC, Intel Xeon).", "r²SCAN relaxation, 122 runs (160 atoms): 119 to 1,539 s each on 16 vCPUs (AMD EPYC, Intel Xeon).", "HSE06 single point, 3 runs (160 atoms): 380 to 467 s each on 16 vCPUs (AMD EPYC)."]}